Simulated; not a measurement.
{"formula": "CH3LiO3", "space_group": "Pna2_1", "property": "dielectric response", "method": {"name": "r²SCAN perturbation theory for the field, and r²SCAN+rVV10 finite displacements for the vibrations, at 0 K", "program": "dft"}, "notes": ["Harmonic stretches of bonds to H lie several per cent above the real ones.", "Any group that turns in the real crystal, and would add to the static permittivity, is held here in one orientation.", "The indices and the reflectance, at normal incidence, hold well below the gap and above the vibrations, and the polarisability is by Clausius and Mossotti's relation. A single permittivity is a mean over directions, and the single index and the reflectance follow from the mean electronic permittivity. The principal indices are listed lowest first, and the birefringence is their spread.", "Tensors have x along a and y in the plane of a and b, and a Born tensor is that of the atom at its site's listed position, with a row for each direction of the field. An element's sites are numbered in the structure's order.", "The listed frequencies are harmonic, at Γ and transverse, with each degenerate set given once. Stability away from Γ wasn't calculated.", "The static permittivity is for a cell that keeps its shape, so it leaves out any part from a piezoelectric strain.", "The remaining notes are on the crystal's structure and ground state.", "The gap in r²SCAN+rVV10 is typically 20 to 30% too narrow, by our tests."], "values": {"static_permittivity": 3.88, "electronic_permittivity": 2.18, "ionic_permittivity": 1.7, "refractive_index": 1.48, "principal_refractive_indices": [1.378, 1.509, 1.537], "birefringence": 0.158, "reflectance_below_the_gap": 0.037, "electronic_polarisability_Å3_per_formula_unit": 4.94, "static_permittivity_tensor": [[3.83, 0, 0], [0, 3.54, 0], [0, 0, 4.26]], "electronic_permittivity_tensor": [[2.28, 0, 0], [0, 1.9, 0], [0, 0, 2.36]], "born_charges_e": [{"site": "Li", "mean": 1.02, "tensor": [[1.05, 0.03, -0.11], [0, 0.95, -0.01], [0.13, 0.07, 1.07]]}, {"site": "H1", "mean": 0.56, "tensor": [[0.37, 0.1, 0.24], [0.07, 0.44, 0.22], [0.2, 0.27, 0.88]]}, {"site": "H2", "mean": 0.68, "tensor": [[1.21, 0.04, 0.36], [0.04, 0.34, -0.03], [0.55, -0.06, 0.49]]}, {"site": "H3", "mean": -0.01, "tensor": [[-0.14, 0.08, 0.1], [0.07, 0.13, -0.04], [0.13, -0.03, -0.03]]}, {"site": "C", "mean": 1.53, "tensor": [[1.77, 0.24, -0.86], [0.22, 0.32, 0.06], [-0.64, 0.07, 2.49]]}, {"site": "O1", "mean": -1.18, "tensor": [[-1.27, -0.11, -0.21], [-0.06, -0.91, 0.05], [-0.3, 0.04, -1.35]]}, {"site": "O2", "mean": -1.3, "tensor": [[-1.77, -0.24, 0.5], [-0.16, -0.69, -0.01], [0.82, 0.1, -1.43]]}, {"site": "O3", "mean": -1.31, "tensor": [[-1.23, 0.02, 0.7], [-0.02, -0.58, -0.03], [0.16, -0.13, -2.11]]}], "infrared_active_frequencies_cm-1": [43, 84, 87, 105, 112, 114, 131, 133, 133, 156, 173, 179, 186, 187, 194, 212, 243, 244, 245, 277, 279, 292, 315, 318, 461, 466, 467, 470, 484, 491, 501, 515, 532, 636, 728, 737, 764, 795, 795, 804, 885, 887, 909, 976, 983, 1065, 1065, 1066, 1385, 1385, 1392, 1400, 1402, 1403, 1608, 1609, 1616, 1656, 1658, 1698, 2962, 2962, 2962, 3158, 3171, 3181, 3361, 3484, 3484], "permittivity_that_each_adds": [0.0, 0.01, 0.0, 0.02, 0.01, 0.0, 0.0, 0.0, 0.0, 0.05, 0.01, 0.05, 0.0, 0.03, 0.01, 0.07, 0.0, 0.01, 0.19, 0.04, 0.05, 0.0, 0.12, 0.1, 0.13, 0.02, 0.14, 0.03, 0.0, 0.07, 0.02, 0.06, 0.01, 0.01, 0.08, 0.06, 0.01, 0.0, 0.01, 0.0, 0.04, 0.0, 0.01, 0.0, 0.0, 0.0, 0.0, 0.0, 0.02, 0.0, 0.01, 0.0, 0.01, 0.0, 0.06, 0.0, 0.04, 0.01, 0.0, 0.0, 0.0, 0.0, 0.0, 0.04, 0.0, 0.0, 0.02, 0.0, 0.0], "other_optical_frequencies_cm-1": [49, 75, 117, 137, 179, 197, 237, 251, 287, 459, 468, 503, 637, 724, 805, 913, 1064, 1393, 1408, 1636, 1708, 2963, 3213, 3365], "highest_polar_longitudinal_frequency_cm-1": 3494}, "structure": {"cell": {"a": 9.917, "b": 6.206, "c": 4.759}, "sites": [["Li", "4a", 0.0515, 0.114, 0], ["H", "4a", 0.0196, 0.5197, 0.3843], ["H", "4a", 0.1275, 0.6038, 0.6046], ["H", "4a", 0.2087, 0.6482, 0.1068], ["C", "4a", 0.2008, 0.1083, 0.4821], ["O", "4a", 0.0301, 0.6055, 0.5561], ["O", "4a", 0.0917, 0.0815, 0.6115], ["O", "4a", 0.2142, 0.0943, 0.2199]], "relaxed_in": "r²SCAN+rVV10", "starting_structure": "a calculated one from the Materials Project"}, "ground_state": {"method": "r²SCAN+rVV10", "program": "dft", "energy_above_hull_meV_per_atom": 68, "magnetic_order": "none"}, "notes_on_the_results": {"notes": ["Of the 1.70 that the ions add to the mean permittivity, 0.19 comes from the vibration at 245 cm⁻¹ (kinetic energy 73% O and 17% H) and 0.14 from that at 467 cm⁻¹ (76% Li and 21% O). The polar vibrations' mean frequency, weighted by what each adds and taken over inverse squares, is 324 cm⁻¹. That leaves out those under 156 cm⁻¹, which together add only 0.04.", "The lowest optical vibration's kinetic energy is 77% O and 14% Li, and the highest one's 94% H."], "on_the_method": {"known_error": "In our tests against measurements, in r²SCAN, electronic permittivities of main-group and closed-shell compounds were typically 4% too high (65 crystals), and static ones under 20 were 4% off (85, mostly measured at room temperature), but no tested crystal was molecular or hydrogen-bonded."}}, "run_times": {"this_property": ["r²SCAN+rVV10 finite-difference Γ-point phonons with their ground state (32 atoms, 36 k-points): 2.5 min on 16 vCPUs (AMD EPYC).", "r²SCAN DFPT permittivity and Born charges with their ground state (32 atoms, 36 k-points, further k-points of its own for the field's response): 11 s on 16 vCPUs (AMD EPYC).", "Together these used 42 vCPU-minutes."]}}